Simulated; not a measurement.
{"material": "HfGa₂ on 6H-SiC(0001)", "family": "contacts to silicon carbide", "design": {"semiconductor": "6H-SiC", "face": "(0001)", "contact": "HfGa2"}, "name": "HfGa₂ on 6H-SiC(0001)", "semiconductor": "6H-SiC", "semiconductor_face": "(0001)", "contact": "HfGa2", "contact_structure": "relaxed from COD 1522868", "contact_space_group": "I4_1/amd", "spin": "none, so any magnetic order is left out", "terminating_element": null, "segregated_element": null, "method": "Periodic cells of alternating semiconductor and contact, each with two interfaces and its own orientation of the contact, which takes the strain. The learned potential PET-MAD chose each cell's endings and arrangement. Our DFT code then relaxed all but the semiconductor's middle in r²SCAN (PAW, 480 eV). A barrier joins r²SCAN's Fermi level to the bulk's HSE06 band edges through the electrostatic potential in that middle, with spin–orbit coupling in the valence edge. It is the named face's, and the interface energy is the mean of that face's and the opposite one's. The interface energy is against the bulk semiconductor and the strained contact, whose strain energy is the learned potential's, at the chemical potentials given, which are in the middle of any range that is left free, and against the pure element for any added atoms. That with no reservoir has each cell at the potentials that favour it least, of those that the two crystals allow. A relaxation has settled once its forces are under 0.12 eV/Å and the next step promises under 0.03 eV, or once they are under 0.35 eV/Å and two steps have gained under 0.03 eV.", "check_against_measurements": {"summary": "This method failed its comparison with measurements on such contacts. Against 8 published barriers of cleanly laid or reacted contacts on bare 6H-SiC, it was 0.39 eV off (root mean square), and 0.18 eV too high on average. Seven more, on oxygen-covered 3C-SiC, were 0.71 eV too low. Over all 15, the difference between two contacts was 0.51 eV off, which is worse than the 0.41 eV of predicting none, and had the right sign in only 12 of 23 pairs that differ by 0.2 eV or more. Most compounds, and interface energies, are unchecked. The calculated gaps are 0.11 to 0.14 eV under the measured ones in Hara's thesis (Kyoto University). So these values are this method's, and aren't known to be a real contact's.", "properties": {}}, "notes": ["with one cell, the barrier is that of the arrangement found, and another search could give a different one", "on this polar face the barrier is rough, as the potential's slope in the semiconductor's middle is followed in a straight line to the face", "every interface is clean and at 0 K; the search lets the outer 3 to 4 Å of each crystal mix, which for a reactive metal can take up most or all of the contact, as that may be only 11 Å thick", "the search is short and can miss the lowest arrangement, and the barriers have no image lowering or band bending", "the k-mesh is shifted to leave out the zone's centre, so states at a band's very edge aren't sampled; a negative barrier means that the Fermi level lies in the band, and its size is rough", "VASP supplied the band edges' small steps from the k-mesh to the true extrema, and the spin–orbit shift", "the search could add or remove outer atoms, so the element that meets the contact needn't be the one that usually ends this face"], "caution": "Some of these results are doubtful; see the notes after them.", "electron_barrier_eV": 0.88, "hole_barrier_eV": 2.03, "hse06_band_gap_eV": 2.91, "interface_energy_J_per_m2": 1.91, "interface_energy_with_no_reservoir_J_per_m2": 2.32, "values_are": "means over the cells", "cells_without_a_result": 0, "barrier_standard_error_eV": 0.27, "barrier_standard_error_is": "from the 0.27 eV by which such a contact's cells usually scatter", "chemical_potentials_against_the_elements_eV": {"Si": -0.36, "C": -0.36, "Hf": -0.75, "Ga": -0.38}, "cells": [{"contact_face": "(001)", "contact_strains_percent": [-2.8, -6.5], "area_angstrom2": 73.8, "formula": "C81Ga70Hf40Si81", "electron_barrier_eV": 0.88, "hole_barrier_eV": 2.03, "interface_energy_J_per_m2": 1.91, "rough_electron_barrier_at_the_opposite_face_eV": 1.29, "k_mesh": [6, 2, 1], "largest_force_eV_per_angstrom": 0.175, "relaxation_settled": false, "thickest_mixed_layer_angstrom": 0.0, "contact_atoms": 110, "contact_atoms_over_3.6_angstrom_from_the_semiconductors": 90, "structure_from_the_learned_potential": {"lattice_angstrom": [[0.0, 5.329, 0.0], [-13.845, -2.664, 0.0], [6.211, 2.68, 47.933]], "species": ["Ga", "Hf", "Ga", "Hf", "Hf", "Hf", "Hf", "Ga", "Ga", "Ga", "Ga", "Ga", "Ga", "Ga", "Hf", "Ga", "Hf", "Hf", "Hf", "Hf", "C", "C", "C", "C", "C", "C", "C", "C", "C", "Si", "Si", "Si", "Si", "Si", "Si", "Si", "Si", "Si", "C", "C", "C", "C", "C", "C", "C", "C", "C", "Si", "Si", "Si", "Si", "Si", "Si", "Si", "Si", "Si", "C", "C", "C", "C", "C", "C", "C", "C", "C", "Si", "Si", "Si", "Si", "Si", "Si", "Si", "Si", "Si", "C", "C", "C", "C", "C", "C", "C", "C", "C", "Si", "Si", "Si", "Si", "Si", "Si", "Si", "Si", "Si", "C", "C", "C", "C", "C", "C", "C", "C", "C", "Si", "Si", "Si", "Si", "Si", "Si", "Si", "Si", "Si", "C", "C", "C", "C", "C", "C", "C", "C", "C", "Si", "Si", "Si", "Si", "Si", "Si", "Si", "Si", "Si", "C", "C", "C", "C", "C", "C", "C", "C", "C", "Si", "Si", "Si", "Si", "Si", "Si", "Si", "Si", "Si", "C", "C", "C", "C", "C", "C", "C", "C", "C", "Si", "Si", "Si", "Si", "Si", "Si", "Si", "Si", "Si", "C", "C", "C", "C", "C", "C", "C", "C", "C", "Si", "Si", "Si", "Si", "Si", "Si", "Si", "Si", "Si", "Hf", "Hf", "Hf", "Hf", "Ga", "Hf", "Ga", "Ga", "Ga", "Ga", "Ga", "Ga", "Ga", "Ga", "Hf", "Hf", "Hf", "Hf", "Ga", "Hf", "Ga", "Ga", "Ga", "Ga", "Ga", "Ga", "Ga", "Ga", "Ga", "Ga", "Hf", "Hf", "Hf", "Hf", "Hf", "Ga", "Ga", "Ga", "Ga", "Ga", "Ga", "Ga", "Ga", "Ga", "Ga", "Hf", "Hf", "Hf", "Hf", "Hf", "Ga", "Ga", "Ga", "Ga", "Ga", "Ga", "Ga", "Ga", "Ga", "Ga", "Hf", "Hf", "Hf", "Hf", "Hf", "Ga", "Ga", "Ga", "Ga", "Ga", "Ga", "Ga", "Ga", "Ga", "Ga", "Hf", "Hf", "Hf", "Hf", "Hf", "Ga", "Ga", "Ga", "Ga", "Ga", "Ga", "Ga", "Ga", "Ga", "Ga"], "cartesian_positions_angstrom": [[-0.528, 1.218, -15.234], [-5.983, 4.002, -15.178], [-8.751, -1.262, -15.094], [-0.467, 3.882, -15.16], [-11.576, -1.308, -15.129], [-3.337, 1.228, -15.039], [-8.725, 1.418, -15.052], [-3.237, 3.883, -14.603], [-11.548, 1.369, -14.515], [-6.12, 1.463, -14.17], [-13.245, -2.464, -13.062], [-1.542, 2.168, -13.024], [-10.008, -0.084, -12.979], [-4.742, -0.09, -12.813], [-7.505, -1.341, -12.457], [-7.938, 1.351, -12.313], [-1.955, 4.821, -12.22], [-12.664, 0.129, -12.124], [-10.632, 2.713, -12.101], [-4.469, 2.633, -12.065], [-6.142, 3.521, -10.468], [-12.246, -1.681, -10.453], [-10.838, 0.987, -10.442], [-9.201, 3.55, -10.429], [-4.602, 0.95, -10.426], [-3.062, 3.541, -10.415], [-0.04, 3.544, -10.381], [-7.7, 0.824, -10.364], [-1.543, 0.77, -10.324], [-4.614, -0.836, -9.818], [-10.731, -0.795, -9.795], [-0.037, 1.72, -9.789], [-6.169, 1.758, -9.782], [-12.363, 1.864, -9.774], [-9.234, 1.766, -9.771], [-3.018, 1.738, -9.76], [-7.679, -0.936, -9.734], [-1.532, 4.373, -9.638], [-4.62, -0.886, -7.905], [-10.755, -0.864, -7.892], [-13.842, -0.896, -7.878], [-6.156, 1.771, -7.883], [-9.239, 1.776, -7.879], [-12.318, 1.801, -7.877], [-3.076, 1.771, -7.862], [-7.685, -0.901, -7.861], [-1.545, 4.416, -7.79], [-12.307, 0.01, -7.259], [-4.617, 2.666, -7.255], [-10.772, 2.682, -7.254], [-6.148, -0.002, -7.243], [-7.693, 2.653, -7.237], [-9.227, 0.004, -7.236], [-3.092, -0.005, -7.226], [-0.001, 0.005, -7.214], [-1.536, 2.639, -7.209], [-12.307, 0.004, -5.357], [-9.228, 0.002, -5.346], [-10.769, 2.671, -5.356], [-6.154, -0.001, -5.349], [-7.693, 2.662, -5.347], [-3.085, -0.004, -5.338], [-4.617, 2.666, -5.355], [-0.0, 0.002, -5.332], [-1.538, 2.653, -5.328], [0.004, 1.777, -4.713], [-10.769, -0.884, -4.723], [-12.304, 1.778, -4.721], [-7.691, -0.889, -4.72], [-9.232, 1.778, -4.721], [-4.619, 4.438, -4.718], [-6.153, 1.776, -4.722], [-1.541, 4.438, -4.716], [-3.082, 1.772, -4.716], [0.0, 1.776, -2.831], [-10.768, -0.888, -2.831], [-12.307, 1.776, -2.831], [-7.692, -0.888, -2.831], [-9.23, 1.776, -2.831], [-4.615, 4.441, -2.831], [-6.153, 1.776, -2.831], [-1.538, 4.441, -2.831], [-3.077, 1.776, -2.831], [-1.538, 0.888, -2.204], [-12.307, -1.776, -2.204], [0.0, 3.553, -2.204], [-9.23, -1.776, -2.204], [-10.768, 0.888, -2.204], [-6.153, 3.553, -2.204], [-7.692, 0.888, -2.204], [-3.077, 3.553, -2.204], [-4.615, 0.888, -2.204], [-1.538, 0.888, -0.317], [-12.307, -1.776, -0.317], [0.0, 3.553, -0.317], [-9.23, -1.776, -0.317], [-10.768, 0.888, -0.317], [-6.153, 3.553, -0.317], [-7.692, 0.888, -0.317], [-3.077, 3.553, -0.317], [-4.615, 0.888, -0.317], [-12.307, 0.0, 0.314], [-9.23, 0.0, 0.314], [-10.768, 2.664, 0.314], [-6.153, 0.0, 0.314], [-7.692, 2.664, 0.314], [-3.077, 0.0, 0.314], [-4.615, 2.664, 0.314], [0.0, 0.0, 0.314], [-1.538, 2.664, 0.314], [-12.307, 0.0, 2.206], [-9.23, 0.0, 2.206], [-10.768, 2.664, 2.206], [-6.153, 0.0, 2.206], [-7.692, 2.664, 2.206], [-3.077, 0.0, 2.206], [-4.615, 2.664, 2.206], [0.0, 0.0, 2.206], [-1.538, 2.664, 2.206], [-1.538, 0.888, 2.831], [-12.307, -1.776, 2.831], [0.0, 3.553, 2.831], [-9.23, -1.776, 2.831], [-10.768, 0.888, 2.831], [-6.153, 3.553, 2.831], [-7.692, 0.888, 2.831], [-3.077, 3.553, 2.831], [-4.615, 0.888, 2.831], [-1.537, 0.883, 4.724], [-12.306, -1.766, 4.722], [-0.004, 3.558, 4.722], [-9.23, -1.782, 4.726], [-10.763, 0.893, 4.724], [-6.157, 3.558, 4.724], [-7.693, 0.884, 4.726], [-3.076, 3.548, 4.723], [-4.612, 0.894, 4.724], [-0.006, 1.784, 5.343], [-10.762, -0.883, 5.345], [-12.306, 1.786, 5.334], [-7.702, -0.894, 5.353], [-9.224, 1.772, 5.36], [-4.611, 4.444, 5.335], [-6.158, 1.78, 5.337], [-1.545, 4.435, 5.356], [-3.066, 1.772, 5.351], [-12.306, 1.795, 7.214], [-4.613, 4.445, 7.219], [-6.156, 1.78, 7.224], [-10.756, -0.878, 7.238], [-0.011, 1.789, 7.234], [-3.057, 1.769, 7.255], [-7.709, -0.899, 7.26], [-1.554, 4.432, 7.267], [-9.215, 1.769, 7.277], [-6.16, -0.003, 7.819], [-4.606, 2.662, 7.818], [-12.307, 0.015, 7.819], [-0.008, 5.339, 7.839], [-10.764, 2.674, 7.851], [-3.093, -0.003, 7.888], [-7.675, 2.659, 7.902], [-1.531, 2.664, 7.916], [-9.236, -0.002, 7.918], [-6.171, -0.015, 9.679], [-12.307, 0.036, 9.674], [-4.593, 2.65, 9.678], [-0.022, 0.025, 9.716], [-10.764, 2.686, 9.738], [-3.108, -0.009, 9.832], [-7.66, 2.653, 9.861], [-9.245, 0.003, 9.887], [-1.52, 2.665, 9.895], [-4.702, 4.374, 10.354], [-6.051, 1.704, 10.36], [-12.321, 1.815, 10.312], [-13.744, -0.902, 10.414], [-10.863, -0.893, 10.416], [-7.648, -0.865, 10.414], [-3.115, 1.791, 10.414], [-1.525, 4.495, 10.426], [-9.254, 1.825, 10.448], [-7.045, 2.787, 12.545], [-3.762, 0.101, 12.556], [-9.363, -0.036, 12.521], [-1.413, 2.663, 12.504], [-12.65, 1.366, 12.614], [-12.341, -1.26, 12.886], [-6.657, 0.136, 12.978], [-4.131, 2.786, 12.937], [-1.023, 0.052, 12.981], [-9.76, 2.676, 12.98], [-5.38, 1.442, 14.802], [-10.97, 1.166, 14.571], [-2.547, 3.991, 14.775], [-8.132, -1.309, 14.855], [-13.604, 1.311, 15.25], [-5.347, 4.097, 15.222], [-2.597, 1.327, 15.236], [-8.21, 1.359, 15.263], [-13.644, -1.341, 15.353], [-10.842, -1.425, 15.458], [-1.215, -0.045, 17.29], [-12.266, 0.002, 17.366], [-6.753, 0.02, 17.26], [-3.951, 2.716, 17.236], [-9.47, 2.663, 17.381], [-12.27, 2.606, 17.396], [-9.517, 0.038, 17.358], [-3.987, 0.051, 17.276], [-1.201, 2.664, 17.293], [-6.724, 2.674, 17.254], [-13.688, 1.313, 19.359], [-10.884, -1.334, 19.359], [-5.344, 4.004, 19.269], [-2.581, 1.34, 19.278], [-8.079, 1.338, 19.335], [-13.658, -1.35, 19.756], [-10.874, 1.33, 19.799], [-5.328, 1.339, 19.767], [-2.601, 4.0, 19.797], [-8.109, -1.326, 19.749], [-12.274, 2.66, 21.618], [-9.486, -0.003, 21.608], [-3.966, 0.002, 21.578], [-1.203, 2.653, 21.593], [-6.724, 2.675, 21.573], [-1.2, -0.004, 22.038], [-12.271, -0.006, 22.037], [-6.722, 0.007, 22.032], [-3.967, 2.664, 22.04], [-9.493, 2.664, 22.041], [-2.577, 3.999, 24.043], [-13.659, -1.334, 24.036], [-8.107, -1.335, 24.034], [-5.351, 1.346, 24.044], [-10.888, 1.335, 24.036], [-2.574, 1.334, 24.049], [-13.656, 1.331, 24.046], [-8.108, 1.332, 24.042], [-5.332, 4.012, 24.045], [-10.873, -1.327, 24.044], [-1.195, 0.002, 26.05], [-12.273, -0.009, 26.03], [-6.731, -0.006, 26.035], [-3.956, 2.666, 26.041], [-9.492, 2.652, 26.034], [-3.958, 0.01, 26.505], [-1.197, 2.664, 26.507], [-9.498, -0.01, 26.474], [-6.73, 2.653, 26.492], [-12.27, 2.653, 26.465], [-2.57, 1.347, 28.353], [-13.643, 1.337, 28.301], [-8.108, 1.314, 28.317], [-5.355, 3.994, 28.273], [-10.893, -1.354, 28.269], [-2.587, 4.015, 28.764], [-13.64, -1.329, 28.765], [-8.131, -1.349, 28.76], [-5.333, 1.329, 28.784], [-10.88, 1.309, 28.742], [-3.941, 0.036, 30.806], [-1.166, 2.727, 30.784], [-9.543, -0.044, 30.789], [-6.741, 2.632, 30.749], [-12.276, 2.625, 30.801], [-1.168, 0.009, 30.769], [-12.267, -0.002, 30.789], [-6.68, -0.075, 30.765], [-3.983, 2.745, 30.811], [-9.581, 2.656, 30.777]]}, "structure_relaxed_in_r2scan": {"lattice_angstrom": [[0.0, 5.329, 0.0], [-13.845, -2.664, 0.0], [6.21, 2.679, 47.893]], "species": ["Ga", "Hf", "Ga", "Hf", "Hf", "Hf", "Hf", "Ga", "Ga", "Ga", "Ga", "Ga", "Ga", "Ga", "Hf", "Ga", "Hf", "Hf", "Hf", "Hf", "C", "C", "C", "C", "C", "C", "C", "C", "C", "Si", "Si", "Si", "Si", "Si", "Si", "Si", "Si", "Si", "C", "C", "C", "C", "C", "C", "C", "C", "C", "Si", "Si", "Si", "Si", "Si", "Si", "Si", "Si", "Si", "C", "C", "C", "C", "C", "C", "C", "C", "C", "Si", "Si", "Si", "Si", "Si", "Si", "Si", "Si", "Si", "C", "C", "C", "C", "C", "C", "C", "C", "C", "Si", "Si", "Si", "Si", "Si", "Si", "Si", "Si", "Si", "C", "C", "C", "C", "C", "C", "C", "C", "C", "Si", "Si", "Si", "Si", "Si", "Si", "Si", "Si", "Si", "C", "C", "C", "C", "C", "C", "C", "C", "C", "Si", "Si", "Si", "Si", "Si", "Si", "Si", "Si", "Si", "C", "C", "C", "C", "C", "C", "C", "C", "C", "Si", "Si", "Si", "Si", "Si", "Si", "Si", "Si", "Si", "C", "C", "C", "C", "C", "C", "C", "C", "C", "Si", "Si", "Si", "Si", "Si", "Si", "Si", "Si", "Si", "C", "C", "C", "C", "C", "C", "C", "C", "C", "Si", "Si", "Si", "Si", "Si", "Si", "Si", "Si", "Si", "Hf", "Hf", "Hf", "Hf", "Ga", "Hf", "Ga", "Ga", "Ga", "Ga", "Ga", "Ga", "Ga", "Ga", "Hf", "Hf", "Hf", "Hf", "Ga", "Hf", "Ga", "Ga", "Ga", "Ga", "Ga", "Ga", "Ga", "Ga", "Ga", "Ga", "Hf", "Hf", "Hf", "Hf", "Hf", "Ga", "Ga", "Ga", "Ga", "Ga", "Ga", "Ga", "Ga", "Ga", "Ga", "Hf", "Hf", "Hf", "Hf", "Hf", "Ga", "Ga", "Ga", "Ga", "Ga", "Ga", "Ga", "Ga", "Ga", "Ga", "Hf", "Hf", "Hf", "Hf", "Hf", "Ga", "Ga", "Ga", "Ga", "Ga", "Ga", "Ga", "Ga", "Ga", "Ga", "Hf", "Hf", "Hf", "Hf", "Hf", "Ga", "Ga", "Ga", "Ga", "Ga", "Ga", "Ga", "Ga", "Ga", "Ga"], "cartesian_positions_angstrom": [[-0.53, 1.226, -15.153], [-5.966, 3.985, -15.207], [-8.755, -1.293, -15.05], [-0.472, 3.887, -15.227], [-11.588, -1.332, -15.199], [-3.347, 1.216, -15.114], [-8.748, 1.395, -15.075], [-3.233, 3.873, -14.616], [-11.551, 1.33, -14.558], [-6.144, 1.458, -14.162], [-13.177, -2.577, -13.171], [-1.655, 2.278, -13.129], [-10.054, -0.094, -13.047], [-4.694, -0.112, -12.922], [-7.501, -1.31, -12.432], [-7.976, 1.363, -12.344], [-1.899, 4.928, -12.246], [-12.756, 0.037, -12.178], [-10.637, 2.684, -12.122], [-4.47, 2.633, -12.052], [-6.145, 3.528, -10.464], [-12.243, -1.692, -10.436], [-10.816, 0.974, -10.415], [-9.194, 3.54, -10.411], [-4.603, 0.956, -10.405], [-3.06, 3.552, -10.421], [-0.032, 3.55, -10.388], [-7.703, 0.836, -10.369], [-1.543, 0.791, -10.307], [-4.612, -0.827, -9.821], [-10.734, -0.806, -9.796], [-0.032, 1.732, -9.776], [-6.168, 1.766, -9.78], [-12.35, 1.845, -9.791], [-9.227, 1.767, -9.757], [-3.02, 1.746, -9.752], [-7.684, -0.924, -9.733], [-1.531, 4.382, -9.657], [-4.618, -0.882, -7.899], [-10.75, -0.866, -7.886], [-13.837, -0.892, -7.866], [-6.159, 1.773, -7.874], [-9.233, 1.775, -7.863], [-12.317, 1.802, -7.88], [-3.073, 1.776, -7.853], [-7.682, -0.898, -7.856], [-1.542, 4.414, -7.801], [-12.301, 0.014, -7.262], [-4.616, 2.668, -7.258], [-10.772, 2.68, -7.258], [-6.146, 0.001, -7.246], [-7.69, 2.656, -7.235], [-9.225, 0.003, -7.237], [-3.086, -0.004, -7.235], [0.001, 0.004, -7.223], [-1.534, 2.644, -7.211], [-12.304, 0.004, -5.354], [-9.225, 0.0, -5.341], [-10.769, 2.67, -5.352], [-6.152, -0.001, -5.347], [-7.692, 2.662, -5.339], [-3.082, -0.004, -5.339], [-4.616, 2.667, -5.351], [0.001, 0.001, -5.331], [-1.537, 2.655, -5.324], [0.005, 1.777, -4.718], [-10.768, -0.886, -4.726], [-12.304, 1.777, -4.724], [-7.689, -0.889, -4.722], [-9.232, 1.778, -4.724], [-4.618, 4.438, -4.721], [-6.15, 1.776, -4.725], [-1.54, 4.439, -4.719], [-3.081, 1.773, -4.72], [0.0, 1.776, -2.831], [-10.768, -0.888, -2.831], [-12.307, 1.776, -2.831], [-7.692, -0.888, -2.831], [-9.23, 1.776, -2.831], [-4.615, 4.441, -2.831], [-6.153, 1.776, -2.831], [-1.538, 4.441, -2.831], [-3.077, 1.776, -2.831], [-1.538, 0.888, -2.204], [-12.307, -1.776, -2.204], [0.0, 3.553, -2.204], [-9.23, -1.776, -2.204], [-10.768, 0.888, -2.204], [-6.153, 3.553, -2.204], [-7.692, 0.888, -2.204], [-3.077, 3.553, -2.204], [-4.615, 0.888, -2.204], [-1.538, 0.888, -0.317], [-12.307, -1.776, -0.317], [0.0, 3.553, -0.317], [-9.23, -1.776, -0.317], [-10.768, 0.888, -0.317], [-6.153, 3.553, -0.317], [-7.692, 0.888, -0.317], [-3.077, 3.553, -0.317], [-4.615, 0.888, -0.317], [-12.307, 0.0, 0.314], [-9.23, 0.0, 0.314], [-10.768, 2.664, 0.314], [-6.153, 0.0, 0.314], [-7.692, 2.664, 0.314], [-3.077, 0.0, 0.314], [-4.615, 2.664, 0.314], [0.0, 0.0, 0.314], [-1.538, 2.664, 0.314], [-12.307, 0.0, 2.206], [-9.23, 0.0, 2.206], [-10.768, 2.664, 2.206], [-6.153, 0.0, 2.206], [-7.692, 2.664, 2.206], [-3.077, 0.0, 2.206], [-4.615, 2.664, 2.206], [0.0, 0.0, 2.206], [-1.538, 2.664, 2.206], [-1.538, 0.888, 2.831], [-12.307, -1.776, 2.831], [0.0, 3.553, 2.831], [-9.23, -1.776, 2.831], [-10.768, 0.888, 2.831], [-6.153, 3.553, 2.831], [-7.692, 0.888, 2.831], [-3.077, 3.553, 2.831], [-4.615, 0.888, 2.831], [-1.536, 0.884, 4.718], [-12.305, -1.767, 4.717], [-0.002, 3.558, 4.716], [-9.229, -1.78, 4.72], [-10.764, 0.891, 4.719], [-6.156, 3.558, 4.72], [-7.692, 0.887, 4.721], [-3.076, 3.549, 4.718], [-4.611, 0.893, 4.721], [-0.006, 1.783, 5.343], [-10.759, -0.884, 5.347], [-12.305, 1.786, 5.336], [-7.7, -0.89, 5.353], [-9.224, 1.773, 5.358], [-4.61, 4.444, 5.339], [-6.155, 1.781, 5.34], [-1.543, 4.436, 5.353], [-3.065, 1.773, 5.352], [-12.304, 1.794, 7.208], [-4.61, 4.44, 7.218], [-6.15, 1.776, 7.22], [-10.754, -0.882, 7.233], [-0.007, 1.787, 7.226], [-3.055, 1.765, 7.251], [-7.707, -0.896, 7.252], [-1.544, 4.429, 7.254], [-9.218, 1.772, 7.266], [-6.156, -0.008, 7.833], [-4.602, 2.657, 7.834], [-12.303, 0.012, 7.822], [-0.005, 5.34, 7.85], [-10.764, 2.672, 7.865], [-3.083, -0.011, 7.89], [-7.672, 2.66, 7.897], [-1.527, 2.664, 7.917], [-9.235, 0.002, 7.919], [-6.16, -0.028, 9.686], [-12.303, 0.048, 9.66], [-4.584, 2.634, 9.688], [-0.01, 0.026, 9.713], [-10.761, 2.684, 9.746], [-3.094, -0.02, 9.815], [-7.657, 2.658, 9.828], [-9.248, 0.009, 9.883], [-1.508, 2.669, 9.893], [-4.692, 4.358, 10.403], [-6.052, 1.695, 10.381], [-12.32, 1.811, 10.347], [-13.726, -0.899, 10.438], [-10.879, -0.888, 10.44], [-7.654, -0.865, 10.418], [-3.094, 1.778, 10.419], [-1.51, 4.503, 10.457], [-9.236, 1.841, 10.461], [-7.046, 2.762, 12.542], [-3.754, 0.106, 12.629], [-9.355, -0.004, 12.515], [-1.439, 2.658, 12.532], [-12.686, 1.329, 12.629], [-12.322, -1.288, 12.893], [-6.651, 0.116, 13.073], [-4.147, 2.781, 13.092], [-1.015, 0.052, 13.096], [-9.74, 2.712, 13.091], [-5.402, 1.424, 14.902], [-10.988, 1.172, 14.591], [-2.569, 3.999, 14.841], [-8.126, -1.299, 14.84], [-13.619, 1.319, 15.318], [-5.37, 4.093, 15.319], [-2.615, 1.338, 15.312], [-8.222, 1.377, 15.337], [-13.655, -1.326, 15.3], [-10.832, -1.413, 15.501], [-1.226, -0.047, 17.317], [-12.265, -0.013, 17.398], [-6.778, 0.015, 17.307], [-3.95, 2.729, 17.285], [-9.49, 2.655, 17.438], [-12.272, 2.621, 17.439], [-9.52, 0.026, 17.423], [-4.007, 0.064, 17.337], [-1.198, 2.646, 17.337], [-6.741, 2.675, 17.323], [-13.692, 1.308, 19.363], [-10.884, -1.337, 19.423], [-5.354, 4.004, 19.298], [-2.581, 1.342, 19.308], [-8.087, 1.342, 19.398], [-13.661, -1.352, 19.76], [-10.883, 1.326, 19.804], [-5.33, 1.342, 19.773], [-2.602, 4.001, 19.817], [-8.114, -1.325, 19.782], [-12.277, 2.654, 21.628], [-9.491, 0.006, 21.653], [-3.96, 0.004, 21.584], [-1.21, 2.658, 21.588], [-6.714, 2.676, 21.598], [-1.201, -0.002, 22.04], [-12.283, -0.012, 22.022], [-6.711, 0.006, 22.021], [-3.968, 2.667, 22.053], [-9.492, 2.671, 22.024], [-2.577, 3.997, 24.03], [-13.657, -1.338, 24.011], [-8.098, -1.339, 24.006], [-5.355, 1.348, 24.019], [-10.887, 1.33, 23.992], [-2.583, 1.33, 24.05], [-13.662, 1.328, 24.049], [-8.115, 1.328, 24.026], [-5.332, 4.017, 24.054], [-10.875, -1.333, 24.037], [-1.197, 0.015, 26.038], [-12.263, -0.001, 26.0], [-6.742, 0.01, 26.013], [-3.956, 2.659, 26.034], [-9.493, 2.646, 26.006], [-3.968, -0.005, 26.477], [-1.191, 2.681, 26.45], [-9.499, -0.016, 26.466], [-6.726, 2.669, 26.457], [-12.267, 2.663, 26.437], [-2.567, 1.353, 28.302], [-13.653, 1.338, 28.261], [-8.109, 1.329, 28.273], [-5.358, 3.994, 28.253], [-10.889, -1.346, 28.246], [-2.58, 4.023, 28.723], [-13.647, -1.326, 28.683], [-8.136, -1.333, 28.706], [-5.327, 1.324, 28.725], [-10.889, 1.31, 28.676], [-3.913, 0.049, 30.733], [-1.175, 2.698, 30.717], [-9.541, -0.025, 30.71], [-6.77, 2.603, 30.657], [-12.295, 2.616, 30.707], [-1.163, -0.005, 30.724], [-12.269, -0.016, 30.697], [-6.672, -0.086, 30.682], [-3.988, 2.75, 30.743], [-9.588, 2.66, 30.703]]}}], "notes_on_the_results": {"notes": ["the relaxation of cell 1 stopped before it had settled, so those values aren't a fully relaxed interface's", "the search could add or remove atoms at the chemical potentials given, as if from a reservoir, and the interface energy includes what that gained; had the two crystals been their only source, with pure elements left over, the same cells would give 2.32 J/m², or less if those elements reacted in turn"]}, "run_times": ["structure search with the learned potential PET-MAD (272 atoms): 1,827 s on 16 vCPUs (AMD EPYC).", "r²SCAN relaxation in our DFT code (272 atoms): 4,363 s on 60 vCPUs (Intel Xeon).", "r²SCAN single point in our DFT code (272 atoms): 1,945 s on 60 vCPUs (Intel Xeon)."]}